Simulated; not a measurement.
{"compound": "Zr(C6H10NO)2(NEt2)2", "formula": "C20H40N4O2Zr", "g_per_mol": 459.8, "ligands_with_charges_guessed_from_their_bond_lengths": {"C6H10NO": "CN=C(C)C=C(C)[O-], bound by 1 N and 1 O", "NEt2": "CC[N-]CC, bound by 1 N"}, "crystal": "The start is a measured structure (at 183 K, Pier Luigi Franceschini et al., 2003, doi:10.1021/ic034328f; COD 4312383). As it's used here, it's in C2/c and is made of molecules, with 2 C20H40N4O2Zr in a primitive cell.", "method": "Plane-wave PAW DFT in VASP 6.6.1, at 520 eV, without spin–orbit coupling. rev-vdW-DF2 relaxed the crystal, with its cell and in its starting symmetry unless a mode at Γ proved clearly unstable, and the free molecule. r²SCAN-D4, r²SCAN+rVV10 and, in all but the dearest crystals, PBE0-D4 are single points on those structures. The compound is taken to stay this crystal and to evaporate whole: melting, other crystal forms, the loss of a ligand and decomposition weren't calculated, so a value doesn't show that it can be sublimed. Each molecule is in a cube that keeps it over 9 Å from its images, with a dipole correction. The crystal's k-mesh is 2×2×1 for its energies, in a primitive cell of 9.0×9.0×16.8 Å, and repeats over at least 10.5 Å for its relaxation. PBE0's exact exchange is cut off at 7 Å in both phases. No larger or smaller molecule was tried in the vapour. Every method shares rev-vdW-DF2's harmonic vibrations. The crystal has no thermal expansion or disorder, which overstates the entropy of sublimation and the pressure. The gas is ideal, with one conformer and any mirror image. Above its melting point the real pressure is the liquid's, which is lower. The vibrations come from finite differences, of 0.007 Å in the gas and 0.007 Å in the crystal, in a cell of 402 atoms at one k-point, with Phonopy and no dipole–dipole correction. Imaginary modes count as real, and none as under 8 cm⁻¹. By our own approximation, each group that can turn has a weak further spring, so that its entropy tends to a free rotor's and doesn't grow without limit.", "known_errors": ["In a check against measurements, rev-vdW-DF2 met our marks for enthalpies and temperatures, but missed our mark for changes between like compounds. They're mostly halides, carbonyls, cyclopentadienyls and β-diketonates, with no amide or alkoxide. Some vibrations, single points and gases' shapes were redone after its first scores.", "On 69 measured crystals the enthalpy's mean error was 13% in rev-vdW-DF2, 13% in r²SCAN-D4, 19% in r²SCAN+rVV10 and 11% in PBE0-D4, with biases of +8%, +3%, +17% and +3%. Part of that is the measurements', as two of one compound differ by 13% on average, in the 39 that have several. In rev-vdW-DF2 the change between 92 like pairs was off by 14 kJ/mol (81% of its mean size), with the right sign in 40 of the 53 changes of 10 kJ/mol or more.", "On 29, the kelvins at which a measured pressure is reached were off by 8%, 12%, 8% and 12%, in that order of methods, and the pressures by a mean 1.0, 1.6, 1.0 and 1.7 powers of ten. For the 16 metal-organics, hypothetical packings included, log10 of the calculated pressure over the measured one averaged +1.2, +1.9, +0.1 and +2.4, and 9 M(acac)3's entropies of sublimation were 12 to 20% too high, which r²SCAN+rVV10's high enthalpies offset.", "Hypothetical packings were off by 24% in 25 enthalpies and 15% in 6 temperatures, in rev-vdW-DF2. The worst temperature, ZrBr4's, was off by -44%.", "A second DFT program, our DFT code, repeated 44 early crystals' static energies on the same structures. It differed by a mean 1.5% in r²SCAN+rVV10, but was always lower in rev-vdW-DF2: by 4 to 7% for compounds with carbon, and by up to 18% for halides.", "In small crystals, 680 eV (six tested) or finer grids (five) moved the static energies by 0.6% at most. Another 3 Å on the least vacuum and the mesh's least repeat (eleven) moved them by up to 0.3%, or 2% in SbI3. A larger cell for the vibrations moved six crystals' entropies by up to 1.6%, and their lowest optical modes by up to 7%, but in 39 whose first cell had forces of over 0.04 eV/Å it moved the entropy by up to 6%, and in 17 of those a low mode by 10 to 58%. ", "For a random 30 early molecules of over 35 atoms, a longer search of the gas's shapes, from another seed, gained at most 0.6 kJ/mol (0.3% of the static energy). "], "spin": {"net_unpaired_electrons": "0", "about": "The lowest that was found in r²SCAN, for the molecule in its starting shape. It's held in both phases, with the crystal's molecules parallel.", "others_in_kJ_per_mol_above_it": {"2": 270}}, "sublimation": [{"change": "Zr(C6H10NO)2(NEt2)2, crystal → Zr(C6H10NO)2(NEt2)2, gas", "static_energy_kJ_per_mol": {"rev-vdW-DF2": 134.1, "r²SCAN-D4": 119.4, "r²SCAN+rVV10": 139.6, "PBE0-D4": 110.9, "range": "28.7 kJ/mol, 23% of their mean size"}, "enthalpy_at_298_K_kJ_per_mol": {"rev-vdW-DF2": 131.1, "r²SCAN-D4": 116.4, "r²SCAN+rVV10": 136.6, "PBE0-D4": 107.9, "range": "28.7 kJ/mol, 23% of their mean size"}, "entropy_at_298_K_and_1_bar_J_per_mol_K": 264, "zero_point_change_kJ_per_mol": -3.5}], "vapour_pressure_over_the_crystal": {"°C": [25, 100, 150, 200], "log10_Pa": {"r²SCAN-D4": [-1.6, 2.5, 4.4, 5.9], "r²SCAN+rVV10": [-5.1, -0.3, 1.9, 3.7], "PBE0-D4": [-0.1, 3.7, 5.5, 6.8]}, "K_at_which_it_is_133_Pa_(1_Torr)": {"rev-vdW-DF2": 411, "r²SCAN-D4": 365, "r²SCAN+rVV10": 429, "PBE0-D4": 338, "range": "91 K, 24% of their mean size"}}, "parts_of_the_first_static_energy_kJ_per_mol": {"parting_the_rigid_molecules_in_rev-vdW-DF2": 139.8, "their_relaxing_in_the_gas_in_rev-vdW-DF2": -5.7, "the_D4_term_of_r²SCAN-D4": 82.7, "the_D4_term_of_PBE0-D4": 130.2}, "in_rev-vdW-DF2": {"mean_bonds_Å": {"measured": {"Zr–O": 2.066, "Zr–N": 2.23}, "relaxed_crystal": {"Zr–O": 2.086, "Zr–N": 2.238}, "gas": {"Zr–O": 2.09, "Zr–N": 2.238}}, "crystal": {"density_g_per_cm3": 1.261, "short_contacts_between_molecules_Å": {"C···H": 2.77, "H···H": 2.23, "C···C": 3.41}, "lowest_optical_modes_at_Γ_cm-1": "23 30 30 33 39 39 45 46 48 53 58 61", "space_group": "C2/c", "hall_symbol": "-C 2yc", "cell_Å_and_degrees": [9.445, 15.306, 16.782, 90.0, 93.06, 90.0], "fractional_sites": "Zr 0.5000 0.8653 0.2500; O 0.6610 0.8931 0.1734; N 0.3945 0.9754 0.1661; N 0.3989 0.7720 0.1753; C 0.6069 0.0259 0.1058; C 0.6983 0.9596 0.1300; C 0.4585 0.0307 0.1195; C 0.8502 0.9581 0.1072; C 0.3762 0.1027 0.0766; C 0.2397 0.9807 0.1666; C 0.6677 0.2132 0.2172; C 0.4964 0.7127 0.0511; C 0.3264 0.6975 0.2096; C 0.3869 0.7722 0.0884; H 0.6493 0.0772 0.0686; H 0.9211 0.9653 0.1613; H 0.8740 0.0104 0.0650; H 0.8744 0.8941 0.0809; H 0.3302 0.1475 0.1198; H 0.2870 0.0761 0.0392; H 0.4438 0.1405 0.0382; H 0.2032 0.0438 0.1902; H 0.2007 0.9279 0.2040; H 0.1897 0.9725 0.1059; H 0.6507 0.2667 0.2596; H 0.6152 0.1537 0.2381; H 0.6150 0.2311 0.1592; H 0.6045 0.7375 0.0652; H 0.4784 0.7092 0.9856; H 0.4907 0.6456 0.0747; H 0.3763 0.6843 0.2696; H 0.8414 0.1376 0.1737; H 0.4011 0.8398 0.0668; H 0.2787 0.7521 0.0665"}, "gas": {"Zr(C6H10NO)2(NEt2)2": {"search": "The learned potential OrbMol-v2 relaxed 40 shaken starts, with any groups turned, and no other isomer tried. DFT relaxed the shape that it has in the crystal's start, and the potential's lowest. They ended within 0.3 kJ/mol.", "ligand_atoms_at_bonding_distance": "Zr has 4 N and 2 O", "dipole_D": 4.6, "symmetry_within_0.3_Å": {"symmetry_number": 2, "is_chiral": true}, "lowest_modes_cm-1": "27 33 34 39 43 44 55 59 66 77 78 87", "structure_Å": "Zr -0.369 -0.045 0.050; O -0.286 1.442 -1.417; O 0.440 -1.423 1.397; N 1.369 1.368 0.862; N 1.379 -1.035 -1.232; N -1.723 0.983 1.271; N -1.714 -1.400 -0.810; C 1.807 2.537 -1.210; C 2.603 -2.002 0.618; C 0.646 2.227 -1.893; C 1.621 -1.952 1.588; C 2.102 2.200 0.152; C 2.446 -1.648 -0.763; C 0.354 2.809 -3.248; C 1.836 -2.544 2.953; C 3.290 2.903 0.769; C 3.562 -2.073 -1.690; C 1.662 1.254 2.291; C 1.255 -0.900 -2.683; C -2.207 0.055 3.545; C -2.907 3.060 0.556; C -2.149 -3.673 0.123; C -2.976 -0.683 -2.848; C -2.688 0.263 2.103; C -1.801 2.435 1.416; C -1.484 -2.833 -0.974; C -3.003 -0.953 -1.338; H 2.505 3.211 -1.708; H 3.544 -2.477 0.895; H 0.205 1.997 -3.979; H 1.155 3.471 -3.600; H -0.591 3.375 -3.205; H 1.696 -1.767 3.723; H 2.834 -2.987 3.064; H 1.074 -3.317 3.140; H 3.965 2.184 1.258; H 2.963 3.611 1.549; H 3.855 3.465 0.016; H 3.899 -1.231 -2.315; H 3.220 -2.862 -2.380; H 4.420 -2.461 -1.128; H 1.680 2.240 2.788; H 2.637 0.766 2.473; H 0.881 0.650 2.768; H 2.006 -0.203 -3.097; H 0.257 -0.512 -2.921; H 1.374 -1.870 -3.198; H -1.295 -0.563 3.552; H -2.976 -0.455 4.149; H -1.977 1.015 4.033; H -3.894 2.640 0.804; H -2.708 2.861 -0.509; H -2.957 4.151 0.707; H -3.237 -3.505 0.154; H -1.732 -3.400 1.106; H -1.979 -4.750 -0.044; H -2.270 0.131 -3.073; H -2.662 -1.578 -3.409; H -3.973 -0.388 -3.215; H -2.879 -0.725 1.646; H -3.663 0.793 2.116; H -0.832 2.875 1.120; H -1.957 2.717 2.479; H -0.396 -3.024 -0.955; H -1.840 -3.177 -1.969; H -3.295 -0.023 -0.816; H -3.795 -1.697 -1.113"}}}, "run_times": ["r²SCAN single point on a molecule, to choose its spin, in VASP, 2 runs (67 atoms): 242 to 271 s each on 32 vCPUs (AMD EPYC, Intel Xeon).", "rev-vdW-DF2 relaxation of a crystal and its cell in VASP (134 atoms): 1,889 s on 16 vCPUs (AMD EPYC).", "rev-vdW-DF2 force constants of a crystal by finite differences in VASP, 26 runs (402 atoms): 1,787 to 3,752 s each on 32 vCPUs (AMD EPYC, Intel Xeon).", "phonons and free energies from the force constants, in Phonopy (134 atoms): 5 s on 4 vCPUs (AMD EPYC).", "single points on a crystal, up to r²SCAN+rVV10, in VASP (134 atoms): 886 s on 16 vCPUs (AMD EPYC).", "single points on a crystal, up to PBE0, in VASP (134 atoms): 2,445 s on 16 vCPUs (AMD EPYC).", "rev-vdW-DF2 single point on a molecule in its crystal's shape, in VASP (67 atoms): 163 s on 32 vCPUs (AMD EPYC).", "a search of a molecule's shapes, with the learned potential OrbMol-v2 (67 atoms): 277 s on 8 vCPUs (Intel Xeon).", "rev-vdW-DF2 relaxation of a molecule in VASP, 2 runs (67 atoms): 640 to 1,066 s each on 32 vCPUs (AMD EPYC).", "rev-vdW-DF2 force constants of a molecule by finite differences in VASP, 8 runs (67 atoms): 987 to 2,671 s each on 32 vCPUs (AMD EPYC, Intel Xeon).", "single points on a molecule, up to r²SCAN+rVV10, in VASP (67 atoms): 1,251 s on 32 vCPUs (Intel Xeon).", "single points on a molecule, up to PBE0, in VASP (67 atoms): 264 s on 32 vCPUs (AMD EPYC)."]}